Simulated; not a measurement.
{"formula": "Ca4Pd2Ga3", "space_group": "C2/m", "property": "plasma frequency and Fermi velocity", "method": {"name": "r²SCAN", "program": "The DFT code and BoltzTraP2 26.3.1", "known_error": "In our tests on 28 metals, its plasma frequencies missed the measured ones by 13% in the median and were mostly too high, most of all in the magnets Fe and FeSn, at 1.7 and 2.6 times the measured."}, "notes": ["BoltzTraP2 interpolated the bands from 6132 irreducible k-points. The sums over the Fermi surface are at 300 K, without spin–orbit coupling. The plasma frequency is Drude's, unscreened. All electrons are taken to have one mean free path λ, which isn't calculated. Correlations that make electrons heavier are left out."], "structure": {"cell": {"a": 15.762, "b": 4.018, "c": 7.19, "beta": 109.18}, "sites": [["Ca", "4i", 0.2303, 0, 0.1871], ["Ca", "4i", 0.4235, 0, 0.6227], ["Pd", "4i", 0.4071, 0, 0.0536], ["Ga", "2a", 0, 0, 0], ["Ga", "4i", 0.0997, 0, 0.7237]], "relaxed_in": "r²SCAN", "starting_structure": "a calculated one from the Alexandria database"}, "values": {"plasma_frequency_eV": 3.39, "rms_fermi_velocity_1e5_m_per_s": 4.9, "resistivity_times_mean_free_path_1e-16_ohm_m2": 23.1, "lowest_plasma_frequency_eV": 2.91, "highest_plasma_frequency_eV": 4.07, "resistivity_times_mean_free_path_along_best_axis_1e-16_ohm_m2": 17.4, "resistivity_times_mean_free_path_along_worst_axis_1e-16_ohm_m2": 30.2}, "ground_state": {"method": "r²SCAN", "program": "dft", "energy_above_hull_meV_per_atom": 106, "magnetic_order": "none"}, "notes_on_the_results": {"notes": ["The plasma frequency is 4.07 eV along b, 3.08 at 5° from the normal to the ab plane and 2.91 at 5° from a, with a root mean square of 3.39. On their own k-mesh, these sums have 0.44 states per eV and atom at the Fermi level.", "The resistivity times λ is 17.4 × 10⁻¹⁶ Ω m² along b, 25.5 at 10° from c and 30.2 at 10° from the normal to the bc plane, with a harmonic mean of 23.1."]}, "run_times": {"this_property": ["r²SCAN single point with band energies, 13 runs (9 atoms, 225 k-points): from 11 s (bands at 282 k-points) to 65 s (bands at 320 k-points) on 16 vCPUs, summing to 6.1 min.", "BoltzTraP2, band interpolation and Boltzmann transport, 4 runs (9 atoms, 6 bands): from 4 s (112 irreducible k-points) to 23 s (2,118 irreducible k-points) on 4 vCPUs (AMD EPYC), summing to 38 s.", "BoltzTraP2, band interpolation and Boltzmann transport (9 atoms, 6 bands, 6,132 irreducible k-points): 87 s on 32 vCPUs (Intel Xeon).", "Together these used 2.5 vCPU-hours."]}}